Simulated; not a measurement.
{"formula": "Ag6PbCl8", "space_group": "R-3", "property": "Bader charges", "method": {"name": "r²SCAN, with Bader's analysis of the density", "program": "our DFT code", "known_error": "In our tests on over 100 crystals, our DFT code's and VASP's mean charges of an element differed by 0.01 e in the median, and by about 0.3 e at most, in perchlorates, where our DFT code's match a calculation with all the electrons."}, "notes": ["A Bader charge is not an oxidation state: in a salt it's usually smaller, and in an alloy it also counts how the atoms share the space.", "Our own script averages the atoms' charges, and gives any maximum of the density on a bond between two like atoms of a non-metal or metalloid to those atoms.", "The values leave out spin–orbit coupling.", "The remaining notes are on the crystal's structure and ground state.", "r²SCAN puts Cu's and Ag's filled d levels too high, so such a compound's gap is typically 1 to 2 eV too narrow, and can close."], "structure": {"cell": {"a": 10.928, "c": 10.437}, "sites": [["Ag", "18f", 0.0153, 0.237, 0.346], ["Pb", "3a", 0, 0, 0], ["Cl", "6c", 0, 0, 0.3026], ["Cl", "18f", 0.044, 0.5892, 0.7736]], "relaxed_in": "r²SCAN", "starting_structure": "a calculated one from the Alexandria database"}, "values": {"mean_charges_e": {"Ag": 0.59, "Pb": 1.37, "Cl": -0.61}, "mean_basin_volumes_Å3": {"Ag": 20.6, "Pb": 24.5, "Cl": 26.4}}, "ground_state": {"method": "r²SCAN", "program": "our DFT code", "energy_above_hull_meV_per_atom": 31, "magnetic_order": "none"}, "run_times": {"this_property": ["Our DFT code, r²SCAN single point with Bader charges (15 atoms, 5×5×5 k-mesh): 32 s on 4 vCPUs (Intel Xeon)."]}}